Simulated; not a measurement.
{"formula": "Mg3Ni2CuIn3", "space_group": "P-62m", "property": "plasma frequency and Fermi velocity", "method": {"name": "r²SCAN", "program": "The DFT code and BoltzTraP2 26.3.1", "known_error": "In our tests on 28 metals, its plasma frequencies missed the measured ones by 13% in the median and were mostly too high, most of all in the magnets Fe and FeSn, at 1.7 and 2.6 times the measured."}, "notes": ["BoltzTraP2 interpolated the bands from 132 irreducible k-points. The sums over the Fermi surface are at 300 K, without spin–orbit coupling. The plasma frequency is Drude's, unscreened. All electrons are taken to have one mean free path λ, which isn't calculated. Correlations that make electrons heavier are left out."], "values": {"plasma_frequency_eV": 4.83, "rms_fermi_velocity_1e5_m_per_s": 7.46, "resistivity_times_mean_free_path_1e-16_ohm_m2": 17.0, "lowest_plasma_frequency_eV": 4.54, "highest_plasma_frequency_eV": 4.97, "resistivity_times_mean_free_path_along_best_axis_1e-16_ohm_m2": 16.9, "resistivity_times_mean_free_path_along_worst_axis_1e-16_ohm_m2": 17.0}, "structure": {"cell": {"a": 7.439, "c": 3.183}, "sites": [["Mg", "3f", 0.2772, 0, 0], ["Ni", "2c", "1/3", "2/3", 0], ["Cu", "1b", 0, 0, 0.5], ["In", "3g", 0.6154, 0, 0.5]], "relaxed_in": "r²SCAN", "starting_structure": "a calculated one from the Alexandria database"}, "ground_state": {"method": "r²SCAN", "program": "dft", "energy_above_hull_meV_per_atom": 85, "magnetic_order": "none"}, "notes_on_the_results": {"notes": ["The plasma frequency is 4.97 eV in the ab plane and 4.54 along c, with a root mean square of 4.83. On their own k-mesh, these sums have 0.27 states per eV and atom at the Fermi level.", "The resistivity times λ is 17.0 × 10⁻¹⁶ Ω m² in the ab plane and 16.9 along c, with a harmonic mean of 17.0."]}, "run_times": {"this_property": ["r²SCAN single point with band energies, 2 runs (9 atoms, 324 k-points): 31 s (bands at 64 k-points) and 44 s (bands at 132 k-points) on 4 vCPUs (Intel Xeon).", "r²SCAN single point with band energies (9 atoms, 324 k-points, bands at 320 k-points): 32 s on 16 vCPUs (Intel Xeon).", "BoltzTraP2, band interpolation and Boltzmann transport, 2 runs (9 atoms, 6 bands): 9 s (132 irreducible k-points) and 10 s (64 irreducible k-points) on 4 vCPUs (AMD EPYC).", "Together these used 15 vCPU-minutes."]}}